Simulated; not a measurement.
{"material": "amorphous SiO₂/largely crystalline HfO₂ with an oxide layer of 75% Pm and 25% Pb", "family": "dipole layers between amorphous silica and largely crystalline hafnia", "design": {"dopant": "Pm", "codopant": "Pb", "share": 25}, "added_cations_1e14_per_cm2": {"Pb": 1.81, "Pm": 5.44}, "method": "Learned potentials made this structure. NEP89 quenched the two films, and PET-MAD relaxed them, and then, with every mass set to 25 u, melted the middle of the stack at 5000 K, held it at 3200 K for 4.5 ps, cooled it to 1400 K in 9 ps and then to 100 K, and relaxed it. r²SCAN in our DFT code at 500 eV (PAW, Γ point, dipole correction) then relaxed it for up to 12 steps, towards 0.12 eV/Å. Atoms tagged 0 stayed where the potentials put them, and those tagged 2 moved as one body. The undoped stacks' and crystalline oxides' values were calculated beforehand in our DFT code, with the same PAW files. A threshold shift is the vacuum step of a blank, which is the same stack with a layer of HfO₂, less this stack's. The learned potential is poor for open 4f shells, so it melted La in place of Pm, and only the DFT relaxation tells the two apart. There Pm is trivalent, with its 4f electrons held in the core, so their levels are left out of the gap.", "check_against_measurements": "This method missed its check: for six elements, differences between mean shifts were 0.32 V off, where 0.25 was allowed and predicting no change gives 0.44. That supports a large change's direction, and not its size. The other quantities are unchecked. No measured shift was compared for Pb. No measured shift was compared for Pm.", "limits": "There is no silicon channel, gate metal or fixed charge, and the layer was put at the interface by hand. The potentials have no explicit long-range electrostatics. PET-MAD's energies favour large dipoles more than r²SCAN's do, so it probably exaggerates differences between layers. The slab's free faces can set its gap. The melt's height is fixed by an assumed volume for each oxide, which the added thickness mostly repeats.", "note": "This is one small glass. Its step scatters from glass to glass by 0.6 to 1.2 V, depending on the layer, so only the mean of many is a prediction. A state's shares are as our DFT code divides it among the atoms, and another division would give other shares.", "caution": "Some of these results are doubtful; see the notes after them.", "zero_of_the_shifts": "The blank only adds HfO₂ to HfO₂, which should shift nothing, yet its vacuum step lies 0.26 ± 0.05 V from that of the stack with no layer, for an unknown cause. So the zero of these shifts is unsure by about that much, and those from the blank were mostly more negative than the measured ones.", "threshold_shift_of_all_cells_V": {"mean": -0.621, "standard_error": 0.069, "cells": 128, "mean_from_the_stack_with_no_layer": -0.356}, "r2SCAN": {"vacuum_step_hafnia_less_silica_eV": -0.898, "slab_gap_eV": 3.721, "highest_filled_state_shares": {"Si": 0.02, "O": 0.91, "Hf": 0.0, "Pb": 0.06, "Pm": 0.01}, "lowest_empty_state_shares": {"Si": 0.0, "O": 0.4, "Hf": 0.6, "Pb": 0.0, "Pm": 0.0}, "threshold_shift_V": -0.343, "largest_force_left_eV_per_angstrom": 0.048, "dopants": {"Pb": {"effective_coordination_number": 3.26, "oxygen_bond_angstrom": 2.34, "share_of_its_oxygens_on_Si": 1.0, "share_of_its_oxygens_on_Hf": 0.0}, "Pm": {"effective_coordination_number": 5.29, "oxygen_bond_angstrom": 2.36, "share_of_its_oxygens_on_Si": 0.46, "share_of_its_oxygens_on_Hf": 0.62}}, "Si_O_Si_bridges": 42, "oxygens_on_one_Si": 13, "O_O_bonds": 0}, "structure_from_the_learned_potentials": {"cell_angstrom": [10.5, 10.5, 30.0], "elements": "Si Si O O O O Si Si O Si Si Si O O Si O O O O O Si Si Si O Si Si O O Si Si O Si O O O O O Si Si O O O O O O O O O O O Si O Si O O O Si O O O Si O O O O O O O O Si Si O O O O O Hf Hf Hf O O O Hf O O O O O Hf O Hf O Hf O O O O Hf O O Hf O Hf Hf Hf O O Hf Hf O Hf O O O O O Hf O O O O O Hf Hf Hf O Hf O Hf O O O O O O Hf O O O O O Hf O Hf O Pb O O O Pm O Pm O O O O Pm Pm O O Pm Pb Pm", "tags": "1110111010001000001010101001111100010000111001100100101001011110011001011121111112121222212121211222122211121122221211122121211222111122222211211111111111111111111", "positions_angstrom": [[0.54, 1.422, 10.848], [8.225, 1.092, 9.462], [1.688, 5.614, 9.729], [2.651, 1.291, 7.45], [3.92, 3.235, 13.296], [0.677, 4.295, 15.747], [2.27, 4.477, 16.003], [8.625, 1.405, 6.34], [9.728, 7.279, 14.153], [2.862, 2.906, 7.38], [1.826, 6.92, 8.733], [10.411, 3.842, 6.291], [5.891, 9.08, 12.328], [6.499, 3.457, 7.614], [7.624, 4.631, 7.658], [4.256, 3.054, 6.459], [7.015, 5.874, 6.834], [8.949, 10.359, 5.918], [0.053, 9.832, 13.821], [7.37, 8.236, 5.792], [2.623, 9.549, 10.066], [3.783, 0.12, 7.487], [2.188, 4.083, 10.057], [3.461, 9.398, 6.456], [9.321, 8.79, 13.781], [7.291, 8.768, 8.998], [8.755, 1.414, 7.983], [7.105, 4.888, 14.301], [0.089, 0.977, 13.967], [7.979, 4.043, 10.609], [1.692, 0.328, 10.437], [7.184, 8.223, 11.929], [2.096, 7.242, 5.587], [6.136, 8.044, 8.108], [7.091, 1.838, 5.854], [3.175, 4.224, 11.305], [9.135, 4.276, 7.203], [0.604, 6.722, 6.074], [6.324, 7.329, 6.644], [3.176, 3.6, 8.839], [4.794, 5.651, 12.904], [1.067, 2.887, 10.254], [7.624, 2.438, 10.185], [7.843, 4.937, 9.221], [9.776, 2.42, 5.708], [8.613, 8.89, 12.294], [1.657, 8.31, 9.559], [1.421, 3.504, 6.873], [3.222, 7.095, 7.91], [9.296, 4.344, 11.43], [3.409, 7.758, 6.432], [8.639, 8.682, 8.039], [6.386, 5.34, 12.922], [4.869, 7.239, 5.923], [7.325, 7.93, 10.352], [10.0, 7.893, 5.809], [8.78, 8.806, 6.39], [3.679, 9.308, 13.957], [7.026, 10.352, 9.246], [6.675, 4.362, 11.617], [3.34, 4.81, 13.055], [7.097, 6.815, 12.723], [1.315, 1.363, 14.889], [5.224, 0.85, 7.263], [3.758, 9.966, 8.948], [2.036, 5.832, 12.831], [3.153, 5.067, 14.768], [0.204, 5.249, 5.454], [0.657, 6.54, 7.692], [4.359, 9.621, 12.536], [5.748, 2.313, 6.742], [3.439, 8.997, 11.334], [6.182, 7.733, 18.844], [6.074, 0.635, 18.861], [7.934, 2.438, 24.541], [9.154, 1.506, 14.597], [7.56, 5.96, 19.081], [4.989, 4.149, 20.451], [4.849, 7.671, 20.378], [2.491, 5.743, 17.044], [3.696, 9.439, 20.58], [2.684, 5.942, 24.535], [10.081, 7.678, 20.404], [10.375, 2.44, 24.484], [2.604, 9.157, 16.862], [7.936, 5.936, 24.536], [2.677, 9.441, 24.538], [10.329, 7.693, 22.527], [9.08, 7.689, 24.114], [8.573, 0.925, 19.402], [6.493, 9.437, 23.013], [0.622, 2.4, 20.783], [9.081, 0.686, 24.116], [1.016, 6.013, 20.874], [7.606, 4.184, 22.724], [3.527, 7.725, 18.813], [3.52, 0.454, 18.623], [3.827, 0.689, 24.114], [5.079, 0.688, 22.529], [7.608, 0.685, 22.728], [4.74, 0.7, 20.361], [5.08, 7.687, 22.527], [3.827, 7.69, 24.111], [3.83, 4.19, 24.115], [10.238, 0.52, 20.435], [6.217, 9.418, 20.86], [8.744, 3.775, 19.253], [1.244, 5.942, 23.008], [7.57, 9.475, 19.291], [8.655, 7.743, 18.91], [6.494, 5.936, 23.013], [7.607, 7.689, 22.726], [5.079, 4.188, 22.531], [10.331, 0.689, 22.528], [1.027, 9.391, 20.854], [10.376, 5.941, 24.481], [2.174, 6.134, 18.992], [3.75, 2.565, 20.196], [0.787, 0.364, 18.733], [2.357, 7.693, 22.719], [2.358, 0.692, 22.722], [3.726, 5.711, 20.253], [6.492, 2.435, 23.014], [7.633, 0.527, 15.791], [1.241, 9.442, 23.008], [0.902, 7.692, 18.842], [7.298, 2.43, 18.883], [10.371, 9.442, 24.483], [1.244, 2.441, 23.01], [2.682, 2.441, 24.539], [7.783, 2.258, 16.907], [5.065, 7.609, 15.798], [8.998, 9.385, 20.76], [8.994, 5.919, 20.549], [5.118, 9.437, 24.481], [9.08, 4.186, 24.111], [5.124, 2.437, 24.487], [5.126, 5.941, 24.487], [7.929, 9.438, 24.546], [2.358, 4.191, 22.724], [6.242, 5.962, 20.847], [10.293, 4.301, 20.408], [10.33, 4.187, 22.525], [2.218, 9.363, 18.963], [8.119, 9.284, 14.754], [0.04, 6.276, 11.964], [1.085, 4.386, 18.885], [9.623, 0.819, 10.266], [6.296, 2.426, 20.846], [4.913, 9.468, 17.128], [7.495, 9.676, 17.225], [2.768, 7.544, 15.152], [4.37, 0.724, 12.468], [6.145, 4.215, 18.822], [2.983, 3.101, 16.499], [5.721, 0.605, 15.532], [8.968, 3.935, 15.681], [7.207, 7.118, 15.558], [0.371, 1.55, 12.444], [7.998, 5.62, 17.115], [3.554, 1.427, 14.677], [4.837, 2.543, 11.252], [2.08, 2.286, 18.456]]}, "structure_after_r2SCAN": {"cell_angstrom": [10.5, 10.5, 30.0], "elements": "Si Si O O O O Si Si O Si Si Si O O Si O O O O O Si Si Si O Si Si O O Si Si O Si O O O O O Si Si O O O O O O O O O O O Si O Si O O O Si O O O Si O O O O O O O O Si Si O O O O O Hf Hf Hf O O O Hf O O O O O Hf O Hf O Hf O O O O Hf O O Hf O Hf Hf Hf O O Hf Hf O Hf O O O O O Hf O O O O O Hf Hf Hf O Hf O Hf O O O O O O Hf O O O O O Hf O Hf O Pb O O O Pm O Pm O O O O Pm Pm O O Pm Pb Pm", "tags": "1110111010001000001010101001111100010000111001100100101001011110011001011121111112121222212121211222122211121122221211122121211222111122222211211111111111111111111", "positions_angstrom": [[0.546, 1.42, 10.828], [8.229, 1.086, 9.462], [1.759, 5.612, 9.745], [2.651, 1.291, 7.45], [4.006, 3.008, 13.291], [0.684, 3.996, 15.788], [2.27, 4.15, 16.047], [8.625, 1.405, 6.34], [9.677, 7.181, 14.067], [2.862, 2.906, 7.38], [1.826, 6.92, 8.733], [10.411, 3.842, 6.291], [5.898, 9.003, 12.196], [6.499, 3.457, 7.614], [7.624, 4.631, 7.658], [4.256, 3.054, 6.459], [7.015, 5.874, 6.834], [8.949, 10.359, 5.918], [0.075, 9.715, 13.612], [7.37, 8.236, 5.792], [2.611, 9.536, 10.053], [3.783, 0.12, 7.487], [2.212, 4.057, 10.074], [3.461, 9.398, 6.456], [9.34, 8.694, 13.625], [7.291, 8.768, 8.998], [8.755, 1.414, 7.983], [7.278, 4.803, 14.301], [0.196, 0.833, 13.889], [7.977, 4.028, 10.605], [1.713, 0.333, 10.434], [7.18, 8.112, 11.865], [2.096, 7.242, 5.587], [6.136, 8.044, 8.108], [7.091, 1.838, 5.854], [3.19, 4.084, 11.342], [9.135, 4.276, 7.203], [0.604, 6.722, 6.074], [6.324, 7.329, 6.644], [3.176, 3.6, 8.839], [4.834, 5.475, 13.065], [1.059, 2.885, 10.222], [7.625, 2.43, 10.169], [7.843, 4.937, 9.221], [9.776, 2.42, 5.708], [8.63, 8.773, 12.155], [1.624, 8.328, 9.513], [1.421, 3.504, 6.873], [3.222, 7.095, 7.91], [9.311, 4.316, 11.4], [3.409, 7.758, 6.432], [8.639, 8.682, 8.039], [6.445, 5.247, 12.974], [4.869, 7.239, 5.923], [7.316, 7.834, 10.288], [10.0, 7.893, 5.809], [8.78, 8.806, 6.39], [3.777, 9.002, 13.941], [7.026, 10.352, 9.246], [6.684, 4.307, 11.636], [3.386, 4.585, 13.096], [7.078, 6.744, 12.72], [1.51, 1.078, 14.733], [5.224, 0.85, 7.263], [3.758, 9.966, 8.948], [2.132, 5.678, 12.899], [3.153, 4.71, 14.797], [0.204, 5.249, 5.454], [0.657, 6.54, 7.692], [4.359, 9.444, 12.524], [5.748, 2.313, 6.742], [3.407, 8.921, 11.299], [6.497, 7.408, 18.813], [6.407, 0.238, 18.839], [8.254, 2.056, 24.515], [9.293, 1.329, 14.627], [7.877, 5.614, 19.032], [5.322, 3.788, 20.432], [5.174, 7.293, 20.349], [2.625, 5.442, 17.022], [4.028, 9.064, 20.539], [3.004, 5.561, 24.508], [10.4, 7.318, 20.375], [10.696, 2.059, 24.458], [2.984, 8.749, 16.846], [8.256, 5.555, 24.51], [2.998, 9.06, 24.512], [10.65, 7.312, 22.501], [9.401, 7.308, 24.088], [8.917, 0.554, 19.346], [6.814, 9.056, 22.987], [0.97, 2.017, 20.753], [9.402, 0.305, 24.09], [1.336, 5.646, 20.85], [7.927, 3.803, 22.698], [3.851, 7.336, 18.8], [3.864, 0.094, 18.588], [4.148, 0.307, 24.088], [5.4, 0.306, 22.503], [7.929, 0.304, 22.702], [5.07, 0.314, 20.337], [5.4, 7.305, 22.501], [4.148, 7.309, 24.085], [4.15, 3.808, 24.089], [10.573, 0.146, 20.402], [6.554, 9.048, 20.842], [9.075, 3.388, 19.239], [1.564, 5.561, 22.982], [7.896, 9.118, 19.259], [8.978, 7.396, 18.871], [6.814, 5.555, 22.986], [7.928, 7.307, 22.7], [5.4, 3.806, 22.505], [10.651, 0.307, 22.502], [1.347, 9.026, 20.827], [10.697, 5.56, 24.455], [2.483, 5.776, 18.991], [4.089, 2.195, 20.174], [1.148, 0.036, 18.713], [2.678, 7.311, 22.693], [2.679, 0.31, 22.696], [4.057, 5.328, 20.236], [6.813, 2.053, 22.988], [7.751, 0.268, 15.79], [1.562, 9.061, 22.982], [1.221, 7.335, 18.831], [7.622, 2.069, 18.895], [10.692, 9.061, 24.457], [1.565, 2.059, 22.984], [3.003, 2.06, 24.513], [7.959, 1.992, 16.898], [5.481, 7.367, 15.784], [9.317, 9.025, 20.728], [9.329, 5.55, 20.476], [5.439, 9.056, 24.455], [9.401, 3.804, 24.085], [5.445, 2.056, 24.461], [5.447, 5.56, 24.461], [8.249, 9.056, 24.52], [2.679, 3.809, 22.698], [6.577, 5.597, 20.817], [10.628, 3.923, 20.376], [10.651, 3.805, 22.499], [2.548, 8.999, 18.885], [8.134, 9.16, 14.6], [0.148, 6.168, 12.011], [1.458, 3.981, 18.901], [9.635, 0.808, 10.246], [6.624, 2.048, 20.823], [5.242, 9.14, 17.186], [7.761, 9.315, 17.139], [3.332, 7.133, 15.204], [4.35, 0.555, 12.55], [6.477, 3.857, 18.808], [2.992, 2.762, 16.538], [5.812, 0.332, 15.639], [9.007, 3.638, 15.651], [7.633, 6.943, 15.542], [0.368, 1.56, 12.419], [8.266, 5.337, 17.056], [3.7, 1.194, 14.704], [4.833, 2.348, 11.282], [2.432, 1.914, 18.572]]}, "notes_on_the_results": {"known_limit": "Where our DFT code holds a lanthanide's 4f shell in the core, it uses pslibrary's PAW files with an added f projector. That projector was set by agreement with VASP, so a repeat in VASP isn't wholly independent. "}, "run_times": ["melt and quench of 2 cells with the learned potential PET-MAD, 64 runs (163 atoms): 2,333 to 4,987 s each on 4 vCPUs (AMD EPYC, Intel Xeon).", "r²SCAN relaxation in our DFT code, 128 runs (163 atoms): 156 to 1,598 s each on 16 vCPUs (AMD EPYC, Intel Xeon).", "HSE06 single point in our DFT code, 4 runs (163 atoms): 1,265 to 1,348 s each on 16 vCPUs (AMD EPYC, Intel Xeon)."]}